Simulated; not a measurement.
{"formula": "KVO3", "space_group": "Pbcm", "property": "the electronic and static permittivities, Born charges and optical vibrations at Γ", "method": {"name": "the dielectric response, starting from the crystal as relaxed in PBE+D3", "program": "our DFT code", "run_in": "PBE+D3", "as_run": ["Our DFT code calculated the response to a field and the vibrations at Γ by perturbation theory in PBE+D3, for the relaxed crystal."], "by_quantity": ["birefringence: PBE+D3, of the electrons alone, at long wavelengths; in size", "refractive index: PBE+D3, of the electrons alone, at long wavelengths"], "in_general": "Perturbation theory gives the electronic permittivity and, except in most magnets, the Born charges. Where it can't take the ground state's functional, another stands in. Harmonic vibrations give the ions' part. Against measurements, r²SCAN's electronic permittivity was typically 5% off (HSE06's 2%), at worst 31% high or 66% low, and the top frequency 3%. Across 120 crystals, r²SCAN's static permittivity was typically 4% off below 20, and 21% above. Our DFT code gives the electrons' response and force constants. A repeat uses VASP. Our own scripts take slopes where runs give only forces or Berry phases, impose symmetry and sum rules, find the modes, and apply Gonze and Lee's formulas."}, "notes": ["Our DFT code calculated the response to a field and the vibrations at Γ by perturbation theory in PBE+D3, for the relaxed crystal."], "structure": {"cell": {"a": 5.218, "b": 10.656, "c": 5.683}, "sites": [["K", "4d", 0.0588, 0.1051, 0.25], ["V", "4d", 0.4759, 0.8399, 0.25], ["O", "4c", 0.4123, 0.25, 0], ["O", "4d", 0.1588, 0.8515, 0.25], ["O", "4d", 0.3934, 0.4802, 0.25]], "relaxed_in": "PBE+D3", "starting_structure": "a measured one from the Crystallography Open Database"}, "values": {"electronic_permittivity": 3.31, "static_permittivity": 12.8, "refractive_index": 1.818, "birefringence": 0.156, "lowest_optical_vibration_at_Γ_in_cm⁻¹": 41, "highest_vibration_at_Γ_without_the_longitudinal_shift_in_cm⁻¹": 973, "highest_vibration_at_Γ_with_the_longitudinal_shift_in_cm⁻¹": 990}, "notes_on_the_results": {"notes": ["Electronic permittivity ε∞, with the ions held: 3.00 along a, 3.36 along b and 3.56 along c, with a mean of 3.31. Well below the gap and above the vibrations, the mean gives a refractive index of 1.818, and the birefringence is 0.156.", "Born charges in e, as means over directions: K +1.27 (principal values +1.09, +1.26 and +1.46), V +3.69 (principal values +2.84, +3.65 and +4.58), O1 −2.20 (principal values −4.92, −0.87 and −0.81), O2 −1.32 (principal values −2.37, −0.87 and −0.74), O3 −1.44 (principal values −2.75, −0.88 and −0.69).", "Static permittivity, with the ions free and the cell held: 6.47 along a, 6.31 along b and 25.7 along c, with a mean of 12.8. Of the 9.52 that the ions add to the mean, 6.42 comes from the vibration at 41 cm⁻¹ (kinetic energy 55% K and 39% O) and 0.79 from that at 660 cm⁻¹ (81% O and 19% V). The polar vibrations' mean frequency, weighted by what each adds and taken over inverse squares, is 49 cm⁻¹.", "Optical vibrations at Γ, without the longitudinal shift, run from 41 to 973 cm⁻¹, and number 57. The lowest one's kinetic energy is 55% K and 39% O, and the highest one's 75% O and 25% V. With the field that a long polar wave brings, the highest frequency in any direction is 990 cm⁻¹, and that vibration's kinetic energy is 69% O and 31% V."]}, "run_times": {"this_calculation": ["Our DFT code, PBE+D3 DFPT Γ-point phonons, permittivity and Born charges with their ground state (20 atoms, 36 k-points): 3.1 min on 16 vCPUs (Intel Xeon)."]}}